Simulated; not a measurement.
{"title": "Infrared bands before and after a step. Co-reactant's ligand exchange, on hydroxylated monoclinic HfO₂(-111), with 2.3 terminal OH and 2.3 bridging OH per nm²: first MoF₆ binds at O–H and loses F as HF; and in this step H₂O replaces the grafted group's F with OH, releasing HF", "sort": "co-reactant's ligand exchange", "process": "Steps of this sort occur in a co-reactant's half-cycle of atomic layer deposition. These molecules and this surface are one of many combinations that were calculated for comparison, and need not be a working process.", "notation": "A star marks what is bound to the surface. The atoms before a grafted atom count the surface's hydrogens that its ligands have taken, and it may be bonded to more.", "surface": "hydroxylated monoclinic HfO₂(-111), with 2.3 terminal OH and 2.3 bridging OH per nm², carrying the product of O–H* + MoF₆ → O–MoF₅* + HF. Its Mo atom is bonded to two O of the face's own", "molecules": ["MoF₆, molybdenum hexafluoride", "H₂O, water", "HF, hydrogen fluoride"], "series": [{"series": "on several surfaces: first MoF₆ binds at X–H and loses F as HF; and in this step H₂O replaces the grafted group's F with OH, releasing HF", "what_changes": "the surface", "here": "hydroxylated monoclinic HfO₂(-111), with 2.3 terminal OH and 2.3 bridging OH per nm²"}, {"series": "on hydroxylated monoclinic HfO₂(-111), with 2.3 terminal OH and 2.3 bridging OH per nm²: first MF₆ binds at O–H and loses F as HF; and in this step H₂O replaces the grafted group's F with OH, releasing HF", "what_changes": "the central atom M", "here": "Mo"}], "method": {"structures": "The slab was cut from the bulk crystal, with 3 trilayers, of which the lowest is held. Water was split on it, at places that were sought with the learned potential PET-MAD and ranked in r²SCAN+rVV10. Its back has the same ending, which is held too. The cell has r²SCAN+rVV10's own lattice constants. A terminal OH can lean over to bridge two Hf at almost no change of energy, so an adsorbate can move it. On the like face of ZrO₂ every OH is bridging. A learned potential (or in a few steps a rule) proposed the step's product, and r²SCAN+rVV10 in our DFT code relaxed it and the surface before the step. Lower forms may exist. The periodic cell is 11.87 by 12.09 Å at 114°, with about 10 Å of vacuum along z. For this record each method relaxed all but the 45 held atoms again, in that same cell, by our quasi-Newton optimiser on VASP's forces, to 0.015 eV/Å unless a doubt says otherwise.", "dft": "Plane-wave PAW DFT in VASP 6.6.1, with a cutoff of 520 eV, the Γ point alone, Gaussian smearing of 0.01 eV, a dipole correction, and no spin unless a note says so. A value is r²SCAN+rVV10's unless it names another method.", "vibrations": "Each method's force constants are from central differences of its forces, at ±0.03 Å, or ±0.015 Å for an H on C, N, O, F or another H. Only the atoms whose positions are listed move: the added and the reacting groups, some other groups whose bond to H the step stretches, shortens or turns, and some of the atoms that hold them. The others are held in place, and atoms that a translation of the slab relates share their constants.", "bands": "A band gathers nearby modes with one assignment, and gives their summed intensity and their mean wavenumber, weighted by the intensities of r²SCAN+rVV10's modes. Another method's modes, and those with every moving H replaced by D, are matched by overlap, and left out where that is poor. Modes under 300 cm⁻¹ aren't given, nor the slab's own, nor most that are dark because like groups move out of phase. A band's coupling is the kinetic energy that the held neighbours would have as free masses, as a share of its own. It's stated from 4%, where the band is less sure, and the band is left out from 8%, or from 30% for a ligand's own motion. Some that are given still lie among the slab's own phonons, and would mix with them.", "assignments": "Our code makes the assignments, by each bond's share of the potential energy and the bends' kinetic energies. Shares are rough for bends, and for bonds in a ring or a bridge, so a name with a share under half is unsure too. “On” lists a group's bonded neighbours, and a dash says nothing of a bond's order. Symmetric and antisymmetric compare a bridge's bonds to like atoms, and otherwise the like bonds of the atom that is named first. A skeletal bend changes the directions of the named atom's bonds to heavy atoms. Its share is scaled down above 1100 cm⁻¹, where such motion is mostly recoil. A force constant is the Cartesian one between the bond's two atoms, along the bond, and not a valence one.", "intensities": "An intensity is the usual double-harmonic one, per mole of cells, for only the named directions of the field. The normal one is from the slope of the whole cell's dipole, so it includes the slab's screening, and is that for a field in the vacuum. That slope is found from the forces in fields of ±0.1 V/Å in PBEsol, and otherwise from the displacements. The in-plane one sums both directions, from PBEsol's Born charges by perturbation theory, with no dipole correction. These are rough on so few k-points, and what their sum misses zero by is taken off the slab's own heavy atoms.", "anharmonicity": "“With anharmonicity” is an estimate for stretches of H, which takes each bond as a Morse oscillator whose exponent is from DFT's forces at ±0.06 Å, with one exponent for all of a carbon's H. It's rough for hydrogen-bonded groups."}, "known_errors": ["Against 27 measured bands of groups on oxides and nitrides, mostly as powders or films, r²SCAN+rVV10's wavenumbers (with anharmonicity for stretches of H, and otherwise harmonic) are a median 1.5% off, or 27 cm⁻¹, with 11 too high. 25 are within 6%, and the worst is 9% off. Of 24 differences of 20 cm⁻¹ or more between like bands, 19 have the right sign, and their median error is 60%. 2 more measured bands couldn't be matched with a calculated one. 1 hadn't finished, and couldn't turn the verdict. That missed our marks, which were a median of 2.5%, nine in ten within 6%, four signs in five, and differences to 50%.", "Intensities weren't checked on surfaces. In 21 measured bands of 8 small gases, r²SCAN+rVV10's are a median 18% off, and lie between 0.7 and 1.6 times the measured ones, which are themselves unsure by 10 to 20%.", "On 10 structures, letting one more shell of atoms move moved the bands above 1200 cm⁻¹ by a median of under 0.1% (at most 0.9%), and moved or split the lower ones by a median 0.7% (at most 7.4%). The former's intensities of over 10 km/mol changed by a median of under 1% (at most 87%).", "On 10 structures, a cutoff of 800 eV with finer grids (or on a metal a finer k-mesh and semicore shells) moved the bands above 1200 cm⁻¹ by a median 0.4% (at most 0.9%), and moved or split the lower ones by a median 0.2% (at most 2.1%). The former's intensities of over 10 km/mol changed by a median 3% (at most 25%).", "Wavenumbers are unscaled, and are for this one structure at rest, with its periodic images moving in phase. Overtones, Fermi resonances, line widths, temperature, other conformers and sites, and coupling to groups that are held are all left out."], "doubts": ["Some of these results are doubtful; see the notes after them."], "before_the_step": {"moving_atoms": "Hf₃MoHO₃F₅", "modes_given": "13 of 39", "strongest_left_out_for_their_coupling": ["antisymmetric Mo–F stretch of F on Hf and Mo", "Mo–F stretch of F on Hf and Mo", "Hf–O stretch of OH on two Hf", "skeletal bend at Mo on five F and two O"], "agreement": "rev-vdW-DF2's wavenumbers lie a mean 3.4% below r²SCAN+rVV10's, and it agrees on the order of 26 of 26 pairs of bands 20 to 200 cm⁻¹ apart. PBEsol's wavenumbers lie a mean 2.5% below r²SCAN+rVV10's, and it agrees on the order of 26 of 26 pairs of bands 20 to 200 cm⁻¹ apart."}, "after_the_step": {"moving_atoms": "Hf₃MoH₂O₄F₄", "modes_given": "17 of 42", "strongest_left_out_for_their_coupling": ["bend of OH on two Hf", "antisymmetric Mo–F stretch of F on Hf and Mo", "Hf–O stretch of OH on two Hf", "Mo–F stretch of F on Hf and Mo"], "agreement": "rev-vdW-DF2's wavenumbers lie a mean 3.2% below r²SCAN+rVV10's, and it agrees on the order of 60 of 60 pairs of bands 20 to 200 cm⁻¹ apart. PBEsol's wavenumbers lie a mean 2.6% below r²SCAN+rVV10's, and it agrees on the order of 60 of 60 pairs of bands 20 to 200 cm⁻¹ apart."}, "difference_spectrum": {"about": "r²SCAN+rVV10's harmonic spectrum of the moving groups alone, after the step less before, for a field along the normal, with Gaussian lines 20 cm⁻¹ wide at half height. A band that only shifts makes a loss beside a gain, though one of the two can be too low or too weak to be listed. Gases aren't included. Nor are any groups that were held, whose intensities can change by as much or more, as an adsorbate screens or turns them.", "peaks": [{"per_cm": 3846, "mostly": "O–H stretch of OH on two Hf"}, {"per_cm": 3827, "mostly": "O–H stretch of OH on two Hf"}, {"per_cm": 3766, "mostly": "O–H stretch of OH on Hf and Mo"}], "held_groups": "By PBEsol's forces in fields of ±0.1 V/Å, and with each bond as a local mode, the held bonds' stretches' summed normal intensity goes from 56 to 48 km/mol for 4 O–H."}, "notes_on_the_results": {"doubts": ["In the step, several of the slab's own bonds changed too. The equation doesn't show that."]}, "run_times": ["r²SCAN+rVV10 relaxation in VASP, after a rough warm-up in PBEsol, 2 runs (131 to 132 atoms): 1,382 to 1,915 s each on 32 vCPUs (AMD EPYC, Intel Xeon).", "r²SCAN+rVV10 force constants and dipole derivatives by finite differences in VASP, after a rough warm-up in PBEsol, 12 runs (131 to 132 atoms): 2,237 to 16,198 s each on 32 vCPUs (AMD EPYC, Intel Xeon).", "rev-vdW-DF2 relaxation in VASP, after a rough warm-up in PBEsol, 2 runs (131 to 132 atoms): 2,244 to 2,537 s each on 16 vCPUs (AMD EPYC).", "rev-vdW-DF2 force constants and dipole derivatives by finite differences in VASP, after a rough warm-up in PBEsol, 9 runs (131 to 132 atoms): 1,947 to 18,696 s each on 16 vCPUs (AMD EPYC, Intel Xeon).", "PBEsol relaxation in VASP, after a rough warm-up in PBEsol, 2 runs (131 to 132 atoms): 1,361 to 1,501 s each on 16 vCPUs (AMD EPYC).", "PBEsol force constants and dipole derivatives by finite differences in VASP, after a rough warm-up in PBEsol, 9 runs (131 to 132 atoms): 1,496 to 9,644 s each on 16 vCPUs (AMD EPYC, Intel Xeon).", "PBEsol Born charges by perturbation theory in VASP, after a rough warm-up in PBEsol, 2 runs (131 to 132 atoms): 7,609 to 11,250 s each on 16 vCPUs (AMD EPYC, Intel Xeon).", "PBEsol forces in two fields along the normal in VASP, after a rough warm-up in PBEsol, 2 runs (131 to 132 atoms): 886 to 1,180 s each on 16 vCPUs (AMD EPYC)."]}